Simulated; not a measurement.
{"formula": "Ba3Al2Ge2", "space_group": "Immm", "property": "shifts of the vibrations at Γ with pressure", "method": {"name": "harmonic modes at Γ, from force constants by perturbation theory in r²SCAN, in cells with 2% less and more volume, with the shape and atoms relaxed", "program": "The DFT code, with our own scripts for the modes and their slopes", "known_error": "In our only test on a metal, Sb, the slope was nearly twice the measured one, while in 14 insulators without moments, half of 62 measured slopes, all under 10 cm⁻¹ per GPa, were met within 0.4."}, "notes": ["A Grüneisen parameter is −d ln ν/d ln V, and a slope is that times the frequency over the bulk modulus, both at zero pressure and 0 K.", "In our tests, two codes' Grüneisen parameters differed by up to 0.15 for lines above 170 cm⁻¹, and mostly by up to 0.4 for those from 90 to 150, and none under 90 was compared. For a line near 90 cm⁻¹ that pressure softens fast, they were −5.9 and −4.4.", "In our tests on 20 non-magnetic metals in r²SCAN, 1.5 times the k-points along each axis changed the highest line's Grüneisen parameter by 3% or less in 18, and by 10 and 14% in the other two.", "The k-points can move a metal's low modes far: in our tests a denser mesh raised one by half in one metal, and made a large imaginary one real in another."], "caution": "Some of these results are doubtful; see the notes after them.", "values": {"highest_mode_slope_cm-1_per_GPa": 9.8, "highest_mode_gruneisen_parameter": 0.98, "least_gruneisen_parameter_of_modes_from_50_cm-1": 0.2, "modes": [{"frequency_cm-1": 52, "symmetry": "B2g", "allowed_in": "Raman", "gruneisen_parameter": 0.2, "slope_cm-1_per_GPa": 0.3, "kinetic_energy_and_motion": "Ba 87%"}, {"frequency_cm-1": 57, "symmetry": "B3g", "allowed_in": "Raman", "gruneisen_parameter": 0.2, "slope_cm-1_per_GPa": 0.3, "kinetic_energy_and_motion": "Ge 50%, Ba 47%"}, {"frequency_cm-1": 63, "symmetry": "B3u", "allowed_in": "infrared", "gruneisen_parameter": 1.1, "slope_cm-1_per_GPa": 1.9, "kinetic_energy_and_motion": "Ba 87%"}, {"frequency_cm-1": 72, "symmetry": "B2u", "allowed_in": "infrared", "gruneisen_parameter": 1.6, "slope_cm-1_per_GPa": 3.1, "kinetic_energy_and_motion": "Ba 93%"}, {"frequency_cm-1": 80, "symmetry": "B1u", "allowed_in": "infrared", "gruneisen_parameter": 1.1, "slope_cm-1_per_GPa": 2.5, "kinetic_energy_and_motion": "Ba 100%"}, {"frequency_cm-1": 83, "symmetry": "Ag", "allowed_in": "Raman", "gruneisen_parameter": 1.6, "slope_cm-1_per_GPa": 3.6, "kinetic_energy_and_motion": "Ba 97%"}, {"frequency_cm-1": 94, "symmetry": "B3g", "allowed_in": "Raman", "gruneisen_parameter": 2.0, "slope_cm-1_per_GPa": 5.3, "kinetic_energy_and_motion": "Ge 50%, Ba 47%"}, {"frequency_cm-1": 94, "symmetry": "B2u", "allowed_in": "infrared", "gruneisen_parameter": 1.8, "slope_cm-1_per_GPa": 4.6, "kinetic_energy_and_motion": "Ge 70%, Ba 30%"}, {"frequency_cm-1": 103, "symmetry": "B1u", "allowed_in": "infrared", "gruneisen_parameter": 2.2, "slope_cm-1_per_GPa": 6.3, "kinetic_energy_and_motion": "Ge 58%, Ba 32%"}, {"frequency_cm-1": 108, "symmetry": "B2g", "allowed_in": "Raman", "gruneisen_parameter": 1.1, "slope_cm-1_per_GPa": 3.4, "kinetic_energy_and_motion": "Ge 70%, Al 17%"}, {"frequency_cm-1": 111, "symmetry": "B3u", "allowed_in": "infrared", "gruneisen_parameter": 1.2, "slope_cm-1_per_GPa": 3.8, "kinetic_energy_and_motion": "Ge 47%, Ba 45%"}, {"frequency_cm-1": 132, "symmetry": "Ag", "allowed_in": "Raman", "gruneisen_parameter": 1.3, "slope_cm-1_per_GPa": 4.7, "kinetic_energy_and_motion": "Ge 95%"}, {"frequency_cm-1": 161, "symmetry": "B3g", "allowed_in": "Raman", "gruneisen_parameter": 1.0, "slope_cm-1_per_GPa": 4.5, "kinetic_energy_and_motion": "Al 94%"}, {"frequency_cm-1": 183, "symmetry": "B2u", "allowed_in": "infrared", "gruneisen_parameter": 0.97, "slope_cm-1_per_GPa": 4.9, "kinetic_energy_and_motion": "Al 89%"}, {"frequency_cm-1": 245, "symmetry": "B1u", "allowed_in": "infrared", "gruneisen_parameter": 0.77, "slope_cm-1_per_GPa": 5.2, "kinetic_energy_and_motion": "Al 81%, Ge 18%; stretches Al–Ge"}, {"frequency_cm-1": 272, "symmetry": "B3u", "allowed_in": "infrared", "gruneisen_parameter": 1.44, "slope_cm-1_per_GPa": 10.8, "kinetic_energy_and_motion": "Al 76%, Ge 22%; stretches Al–Ge"}, {"frequency_cm-1": 279, "symmetry": "B2g", "allowed_in": "Raman", "gruneisen_parameter": 1.23, "slope_cm-1_per_GPa": 9.5, "kinetic_energy_and_motion": "Al 81%, Ge 19%; stretches Al–Ge"}, {"frequency_cm-1": 359, "symmetry": "Ag", "allowed_in": "Raman", "gruneisen_parameter": 0.98, "slope_cm-1_per_GPa": 9.8, "kinetic_energy_and_motion": "Al 97%; stretches Al–Ge"}], "bulk_modulus_GPa": 36, "percent_change_of_axes_for_1_percent_of_volume": {"a": 0.28, "b": 0.36, "c": 0.36}}, "structure": {"cell": {"a": 4.348, "b": 5.165, "c": 20.018}, "sites": [["Ba", "2a", 0, 0, 0], ["Ba", "4j", 0.5, 0, 0.1839], ["Al", "4i", 0, 0, 0.4353], ["Ge", "4j", 0.5, 0, 0.3651]], "relaxed_in": "r²SCAN", "starting_structure": "a calculated one from the Materials Project"}, "ground_state": {"method": "r²SCAN", "program": "dft", "energy_above_hull_meV_per_atom": 0, "magnetic_order": "none"}, "notes_on_the_results": {"notes": ["If it's really a metal, free electrons largely hide the infrared lines.", "A separate calculation of its harmonic spectrum, by frozen waves, found no imaginary mode at its own wavevectors."]}, "run_times": {"this_property": ["r²SCAN relaxation in a fixed cell, 8 runs (7 atoms, 480 k-points): from 8 s (1 step) to 20 s (4 steps) on 16 vCPUs, summing to 98 s.", "r²SCAN DFPT Γ-point phonons with their ground state, 3 runs (7 atoms, 480 k-points): 8.9 to 11 min each on 16 vCPUs (AMD EPYC), summing to 30 min.", "Together these used 8.4 vCPU-hours."]}}